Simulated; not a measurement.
{"formula": "Tl2BiP2S7", "space_group": "C2/c", "property": "the gap and the moments in a hybrid functional", "method": {"name": "a hybrid functional, starting from the crystal as relaxed in r²SCAN+rVV10", "program": "dft", "settings": {"hybrid": "r2SCAN0"}, "run_in": "r²SCAN0", "as_run": ["The DFT code calculated the crystal as relaxed in r²SCAN+rVV10, with no atom moved, in r²SCAN0, which has 25% exact exchange at every range, with the rest of exchange and correlation from r²SCAN."], "in_general": "Bands and any moments are made self-consistent in the hybrid from the ground state's magnetic order, with atoms held and without spin–orbit coupling. The less a crystal screens, the more exact exchange it needs. In our tests against 125 nonmagnetic solids' measured gaps, HSE06 was mostly nearer where PBE0 gave under 5 eV, which averaged 0.5 too wide. PBE0 was nearer above. Beyond 6.5 eV both fell short. The DFT code gives the levels and the moments, and our own scripts find the band edges among them.", "caveats": ["Spin–orbit coupling, which is left out, may narrow this gap. In our tests on 266 insulators with bismuth, pooled over methods from PBE and r²SCAN to hybrids and G₀W₀, it took 0.45 eV off the gap in the median, and up to 1.7."]}, "notes": ["The DFT code calculated the crystal as relaxed in r²SCAN+rVV10, with no atom moved, in r²SCAN0, which has 25% exact exchange at every range, with the rest of exchange and correlation from r²SCAN."], "structure": {"cell": {"a": 23.042, "b": 6.69, "c": 18.422, "beta": 121.01}, "sites": [["Tl", "8f", 0.0095, 0.0288, 0.3831], ["Tl", "8f", 0.1799, 0.4966, 0.5258], ["Bi", "8f", 0.1616, 0.4525, 0.7452], ["P", "8f", 0.049, 0.4773, 0.811], ["P", "8f", 0.163, 0.0065, 0.1351], ["S", "8f", 0.0256, 0.48, 0.9006], ["S", "8f", 0.098, 0.2237, 0.8095], ["S", "8f", 0.0986, 0.2301, 0.5842], ["S", "8f", 0.1013, 0.2804, 0.308], ["S", "8f", 0.1051, 0.257, 0.1005], ["S", "8f", 0.218, 0.032, 0.765], ["S", "8f", 0.2288, 0.0124, 0.0911]], "relaxed_in": "r²SCAN+rVV10", "starting_structure": "a measured one from the Crystallography Open Database"}, "values": {"band_gap_by_r²SCAN0_in_eV": 3.64}, "notes_on_the_results": {"notes": ["Band gap (r²SCAN0): 3.64 eV, indirect, from a point near k = (0, 0.33, 0) to a point near k = (0.31, 0, −0.38). The least direct gap is 3.73 eV, at Γ. Spin–orbit coupling, which is left out, may narrow this gap. In our tests on 266 insulators with bismuth, pooled over methods from PBE and r²SCAN to hybrids and G₀W₀, it took 0.45 eV off the gap in the median, and up to 1.7. r²SCAN+rVV10's own gap is 2.29 eV, and its least direct gap is 2.40 eV. Here k is in the reciprocal axes of the conventional cell."]}, "run_times": {"this_calculation": ["r²SCAN0 single point with band energies (48 atoms, 5 k-points, bands at 10 k-points): 3.2 min on 32 vCPUs (Intel Xeon)."]}}